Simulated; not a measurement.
{"material": "HfRh on GaN(0001)", "family": "contacts to nitride semiconductors", "design": {"semiconductor": "GaN", "face": "(0001)", "contact": "HfRh"}, "name": "HfRh on GaN(0001)", "semiconductor": "GaN", "semiconductor_face": "(0001)", "contact": "HfRh", "contact_structure": "relaxed from COD 1522742", "contact_space_group": "Pm-3m", "spin": "none, so any magnetic order is left out", "terminating_element": null, "segregated_element": null, "method": "Periodic cells of alternating semiconductor and contact, each with two interfaces and its own orientation of the contact, which takes the strain. The learned potential PET-MAD chose each cell's endings and arrangement. Our DFT code then relaxed all but the semiconductor's middle in r²SCAN (PAW, 480 eV). A barrier joins r²SCAN's Fermi level to the bulk's HSE06 band edges through the electrostatic potential in that middle, with spin–orbit coupling in the valence edge. It is the named face's, and the interface energy is the mean of that face's and the opposite one's. The interface energy is against the bulk semiconductor and the strained contact, whose strain energy is the learned potential's, at the chemical potentials given, which are in the middle of any range that is left free, and against the pure element for any added atoms. That with no reservoir has each cell at the potentials that favour it least, of those that the two crystals allow. A relaxation has settled once its forces are under 0.12 eV/Å and the next step promises under 0.03 eV, or once they are under 0.35 eV/Å and two steps have gained under 0.03 eV.", "check_against_measurements": {"summary": "This method failed its comparison with measurements on such contacts. Against published electron barriers of 13 contacts on GaN and AlN, it was 1.16 eV off (root mean square), though studies of n-type and p-type layers differ by more than that among themselves. Within one study, the difference between two contacts was 1.00 eV off, which is worse than the 0.42 eV of predicting none. AlGaN₂, BN, most compounds and interface energies are unchecked. That comparison came before the search was made to favour stoichiometric faces, and a rerun of most of its cases was still worse than predicting none. The calculated gaps of GaN and AlN are 3.15 and 5.61 eV, against a measured 3.43 (Liu et al., MRS Proceedings) and 6.02 (Physical Review B 82, 075208, 2010). So these values are this method's, and aren't known to be a real contact's.", "properties": {}}, "notes": ["on this polar face the barrier is rough, as the potential's slope in the semiconductor's middle is followed in a straight line to the face", "every interface is clean and at 0 K; the search lets the outer 3 to 4 Å of each crystal mix, which for a reactive metal can take up most or all of the contact, as that may be only 11 Å thick", "the search is short and can miss the lowest arrangement, and the barriers have no image lowering or band bending", "the k-mesh is shifted to leave out the zone's centre, so states at a band's very edge aren't sampled; a negative barrier means that the Fermi level lies in the band, and its size is rough", "VASP supplied the band edges' small steps from the k-mesh to the true extrema, and the spin–orbit shift", "in choosing the cells, any more or less N than a stoichiometric face has was priced at whichever end of the semiconductor's range of chemical potentials favours it least", "the search could add or remove outer atoms, so the element that meets the contact needn't be the one that usually ends this face"], "caution": "Some of these results are doubtful; see the notes after them.", "electron_barrier_eV": 0.65, "hole_barrier_eV": 2.5, "hse06_band_gap_eV": 3.15, "interface_energy_J_per_m2": 0.94, "interface_energy_with_no_reservoir_J_per_m2": 1.7, "values_are": "means over the cells", "cells_without_a_result": 0, "barrier_standard_error_eV": 0.27, "barrier_standard_error_is": "from the 0.27 eV by which such a contact's cells usually scatter", "chemical_potentials_against_the_elements_eV": {"Ga": -0.65, "N": -0.65, "Hf": -0.87, "Rh": -0.87}, "cells": [{"contact_face": "(111)", "contact_strains_percent": [5.9, 5.9], "area_angstrom2": 61.6, "formula": "Ga56Hf22N61Rh19", "electron_barrier_eV": 0.65, "hole_barrier_eV": 2.5, "interface_energy_J_per_m2": 0.94, "rough_electron_barrier_at_the_opposite_face_eV": 0.58, "depth_of_the_deepest_atom_whose_bonding_differs_from_the_bulks_angstrom": 5.4, "k_mesh": [4, 4, 1], "largest_force_eV_per_angstrom": 0.09, "relaxation_settled": true, "thickest_mixed_layer_angstrom": 1.7, "contact_atoms": 41, "contact_atoms_over_3.6_angstrom_from_the_semiconductors": 20, "structure_from_the_learned_potential": {"lattice_angstrom": [[-1.594, 8.284, 0.0], [-6.377, -5.523, 0.0], [0.102, 3.341, 34.592]], "species": ["Hf", "Hf", "Hf", "Rh", "Rh", "Rh", "N", "Hf", "Hf", "Rh", "Rh", "Hf", "Hf", "N", "N", "N", "N", "N", "N", "N", "Ga", "Ga", "Ga", "Ga", "Ga", "Ga", "Ga", "N", "N", "N", "N", "N", "N", "N", "Ga", "Ga", "Ga", "Ga", "Ga", "Ga", "Ga", "N", "N", "N", "N", "N", "N", "N", "Ga", "Ga", "Ga", "Ga", "Ga", "Ga", "Ga", "N", "N", "N", "N", "N", "N", "N", "Ga", "Ga", "Ga", "Ga", "Ga", "Ga", "Ga", "N", "N", "N", "N", "N", "N", "N", "Ga", "Ga", "Ga", "Ga", "Ga", "Ga", "Ga", "N", "N", "N", "N", "N", "N", "N", "Ga", "Ga", "Ga", "Ga", "Ga", "Ga", "Ga", "N", "N", "N", "N", "N", "N", "N", "Ga", "Ga", "Ga", "Ga", "Ga", "Ga", "Ga", "Ga", "Ga", "N", "N", "N", "Ga", "N", "Ga", "Ga", "N", "Ga", "N", "N", "Ga", "Hf", "N", "Hf", "N", "N", "Hf", "Rh", "Rh", "Hf", "N", "Hf", "Hf", "Rh", "Rh", "Rh", "Hf", "Hf", "Hf", "Rh", "Rh", "Rh", "Hf", "Hf", "Hf", "Rh", "Rh", "Rh", "Hf", "Hf", "Hf", "Rh", "Rh", "Rh"], "cartesian_positions_angstrom": [[-2.619, 6.799, -15.101], [-5.624, -2.459, -14.99], [-4.281, 2.166, -15.013], [-4.451, 4.836, -14.411], [-6.305, 0.424, -14.292], [-1.306, 1.226, -14.324], [-3.14, 1.713, -13.316], [-3.445, -0.289, -12.985], [-7.254, 3.05, -12.97], [-2.275, 5.869, -12.773], [-4.504, -2.854, -12.602], [-6.668, -1.297, -12.246], [-3.443, 3.475, -12.274], [-7.905, 2.769, -10.894], [-3.188, -0.036, -10.822], [-1.634, 2.903, -10.852], [-4.726, 2.789, -10.739], [-3.22, 5.436, -10.721], [-6.369, -0.064, -10.612], [-4.867, -2.719, -10.543], [-1.554, -0.956, -10.216], [-6.337, 1.829, -10.127], [-6.439, -3.703, -10.101], [-3.154, 1.759, -10.051], [-4.723, -0.904, -9.952], [-4.856, 4.642, -9.979], [-1.671, 4.649, -9.858], [-1.578, -0.925, -8.211], [-6.366, 1.848, -8.17], [-3.17, 1.83, -8.134], [-6.414, -3.689, -8.148], [-4.759, -0.905, -8.047], [-4.789, 4.605, -8.068], [-1.598, 4.607, -7.992], [-1.594, 8.273, -7.499], [-4.812, -2.77, -7.449], [-4.78, 2.753, -7.467], [-3.142, -0.01, -7.453], [-6.355, 0.031, -7.431], [-3.209, 5.557, -7.429], [-1.594, 2.744, -7.423], [-4.794, -2.765, -5.512], [-6.371, 0.009, -5.501], [-3.172, -0.001, -5.518], [-4.778, 2.756, -5.526], [0.003, -0.003, -5.545], [-1.596, 2.757, -5.499], [-3.195, 5.534, -5.502], [-6.378, -3.69, -4.861], [-1.594, 4.607, -4.864], [-4.776, -0.92, -4.866], [-6.376, 1.848, -4.862], [-1.584, -0.914, -4.856], [-3.191, 1.838, -4.858], [-4.787, 4.601, -4.866], [-6.377, -3.682, -2.917], [-1.594, 4.602, -2.917], [-4.783, -0.92, -2.917], [-6.377, 1.841, -2.917], [-1.594, -0.92, -2.917], [-3.188, 1.841, -2.917], [-4.783, 4.602, -2.917], [-4.783, -2.761, -2.277], [-6.377, 0.0, -2.277], [-3.188, 0.0, -2.277], [-4.783, 2.761, -2.277], [0.0, 0.0, -2.277], [-1.594, 2.761, -2.277], [-3.188, 5.522, -2.277], [-4.783, -2.761, -0.32], [-6.377, 0.0, -0.32], [-3.188, 0.0, -0.32], [-4.783, 2.761, -0.32], [0.0, 0.0, -0.32], [-1.594, 2.761, -0.32], [-3.188, 5.522, -0.32], [-6.377, -3.682, 0.32], [-1.594, 4.602, 0.32], [-4.783, -0.92, 0.32], [-6.377, 1.841, 0.32], [-1.594, -0.92, 0.32], [-3.188, 1.841, 0.32], [-4.783, 4.602, 0.32], [-6.377, -3.682, 2.277], [-1.594, 4.602, 2.277], [-4.783, -0.92, 2.277], [-6.377, 1.841, 2.277], [-1.594, -0.92, 2.277], [-3.188, 1.841, 2.277], [-4.783, 4.602, 2.277], [-4.783, -2.761, 2.917], [-6.377, 0.0, 2.917], [-3.188, 0.0, 2.917], [-4.783, 2.761, 2.917], [0.0, 0.0, 2.917], [-1.594, 2.761, 2.917], [-3.188, 5.522, 2.917], [-4.785, -2.819, 4.816], [-6.406, -0.024, 4.909], [-3.207, -0.023, 4.896], [-4.79, 2.758, 4.98], [0.052, 0.026, 4.827], [-1.62, 2.803, 4.939], [-3.18, 5.553, 4.906], [-6.391, -3.674, 5.504], [-1.626, 4.663, 5.688], [-4.82, -0.974, 5.584], [-6.412, 1.792, 5.551], [-1.558, -0.88, 5.582], [-3.188, 1.814, 5.247], [-4.764, 4.658, 5.524], [-0.506, -0.13, 7.619], [-4.846, -2.304, 7.571], [-6.505, -3.654, 7.518], [-4.888, 4.753, 7.524], [-1.678, 4.687, 7.708], [-5.064, 2.925, 8.004], [-6.526, 1.809, 7.593], [-1.58, 2.858, 8.311], [-6.54, 0.085, 8.619], [-3.424, 2.199, 8.591], [-3.376, 5.302, 8.741], [-1.591, -1.025, 9.01], [-5.001, -1.11, 9.084], [-3.295, -0.416, 9.805], [-1.92, 7.444, 10.653], [-1.245, 3.076, 10.42], [-5.403, -2.515, 10.57], [-7.08, 0.363, 10.469], [-5.522, -4.617, 10.718], [-3.318, 2.507, 10.614], [-4.228, 5.422, 11.574], [-1.039, 1.466, 11.803], [-1.365, 4.664, 11.937], [-4.608, 1.753, 12.331], [-5.9, 3.512, 12.392], [-3.192, 0.013, 12.512], [-5.094, -1.864, 13.244], [-2.076, 7.337, 13.423], [-3.161, 3.021, 13.398], [-3.996, 5.502, 14.183], [-5.733, 0.879, 14.024], [-0.83, 1.85, 14.244], [-1.251, 4.672, 14.944], [-3.144, -0.175, 15.129], [-6.363, 3.563, 15.099], [-5.169, -1.864, 15.979], [-1.965, 7.325, 16.041], [-3.618, 2.727, 15.91], [-4.251, 5.42, 16.887], [-5.682, 0.874, 16.784], [-1.044, 1.912, 16.871], [-1.482, 4.624, 17.695], [-3.02, -0.029, 17.712], [-6.257, 3.619, 17.77], [-5.205, -1.755, 18.652], [-1.806, 7.273, 18.656], [-3.652, 2.757, 18.568]]}, "structure_relaxed_in_r2scan": {"lattice_angstrom": [[-1.594, 8.284, 0.0], [-6.377, -5.523, 0.0], [0.171, 3.372, 34.59]], "species": ["Hf", "Hf", "Hf", "Rh", "Rh", "Rh", "N", "Hf", "Hf", "Rh", "Rh", "Hf", "Hf", "N", "N", "N", "N", "N", "N", "N", "Ga", "Ga", "Ga", "Ga", "Ga", "Ga", "Ga", "N", "N", "N", "N", "N", "N", "N", "Ga", "Ga", "Ga", "Ga", "Ga", "Ga", "Ga", "N", "N", "N", "N", "N", "N", "N", "Ga", "Ga", "Ga", "Ga", "Ga", "Ga", "Ga", "N", "N", "N", "N", "N", "N", "N", "Ga", "Ga", "Ga", "Ga", "Ga", "Ga", "Ga", "N", "N", "N", "N", "N", "N", "N", "Ga", "Ga", "Ga", "Ga", "Ga", "Ga", "Ga", "N", "N", "N", "N", "N", "N", "N", "Ga", "Ga", "Ga", "Ga", "Ga", "Ga", "Ga", "N", "N", "N", "N", "N", "N", "N", "Ga", "Ga", "Ga", "Ga", "Ga", "Ga", "Ga", "Ga", "Ga", "N", "N", "N", "Ga", "N", "Ga", "Ga", "N", "Ga", "N", "N", "Ga", "Hf", "N", "Hf", "N", "N", "Hf", "Rh", "Rh", "Hf", "N", "Hf", "Hf", "Rh", "Rh", "Rh", "Hf", "Hf", "Hf", "Rh", "Rh", "Rh", "Hf", "Hf", "Hf", "Rh", "Rh", "Rh", "Hf", "Hf", "Hf", "Rh", "Rh", "Rh"], "cartesian_positions_angstrom": [[-2.736, 6.858, -15.168], [-5.714, -2.506, -15.021], [-4.354, 2.129, -15.022], [-4.614, 4.796, -14.428], [-6.407, 0.504, -14.339], [-1.378, 1.223, -14.37], [-3.188, 1.684, -13.341], [-3.45, -0.339, -12.99], [-7.358, 2.932, -13.01], [-2.474, 5.842, -12.845], [-4.636, -2.823, -12.587], [-6.705, -1.137, -12.33], [-3.424, 3.44, -12.314], [-7.902, 2.777, -10.872], [-3.189, -0.041, -10.812], [-1.636, 2.892, -10.824], [-4.708, 2.792, -10.711], [-3.206, 5.443, -10.652], [-6.371, -0.06, -10.589], [-4.83, -2.738, -10.513], [-1.548, -0.957, -10.238], [-6.326, 1.84, -10.143], [-6.437, -3.683, -10.137], [-3.144, 1.76, -10.059], [-4.728, -0.916, -9.968], [-4.829, 4.626, -9.978], [-1.659, 4.633, -9.873], [-1.576, -0.921, -8.187], [-6.364, 1.849, -8.154], [-3.17, 1.829, -8.117], [-6.41, -3.686, -8.137], [-4.758, -0.903, -8.034], [-4.785, 4.603, -8.043], [-1.59, 4.602, -7.983], [-1.592, 8.279, -7.51], [-4.81, -2.769, -7.467], [-4.777, 2.751, -7.474], [-3.141, -0.012, -7.459], [-6.354, 0.029, -7.444], [-3.201, 5.556, -7.444], [-1.59, 2.742, -7.432], [-4.792, -2.765, -5.508], [-6.37, 0.009, -5.495], [-3.172, -0.001, -5.506], [-4.776, 2.755, -5.515], [0.006, -0.002, -5.535], [-1.595, 2.756, -5.49], [-3.191, 5.534, -5.495], [-6.376, -3.69, -4.869], [-1.592, 4.607, -4.873], [-4.776, -0.921, -4.875], [-6.375, 1.847, -4.87], [-1.582, -0.914, -4.865], [-3.189, 1.837, -4.864], [-4.785, 4.602, -4.877], [-6.377, -3.682, -2.917], [-1.594, 4.602, -2.917], [-4.783, -0.92, -2.917], [-6.377, 1.841, -2.917], [-1.594, -0.92, -2.917], [-3.188, 1.841, -2.917], [-4.783, 4.602, -2.917], [-4.783, -2.761, -2.277], [-6.377, 0.0, -2.277], [-3.188, 0.0, -2.277], [-4.783, 2.761, -2.277], [0.0, 0.0, -2.277], [-1.594, 2.761, -2.277], [-3.188, 5.522, -2.277], [-4.783, -2.761, -0.32], [-6.377, 0.0, -0.32], [-3.188, 0.0, -0.32], [-4.783, 2.761, -0.32], [0.0, 0.0, -0.32], [-1.594, 2.761, -0.32], [-3.188, 5.522, -0.32], [-6.377, -3.682, 0.32], [-1.594, 4.602, 0.32], [-4.783, -0.92, 0.32], [-6.377, 1.841, 0.32], [-1.594, -0.92, 0.32], [-3.188, 1.841, 0.32], [-4.783, 4.602, 0.32], [-6.377, -3.682, 2.277], [-1.594, 4.602, 2.277], [-4.783, -0.92, 2.277], [-6.377, 1.841, 2.277], [-1.594, -0.92, 2.277], [-3.188, 1.841, 2.277], [-4.783, 4.602, 2.277], [-4.783, -2.761, 2.917], [-6.377, 0.0, 2.917], [-3.188, 0.0, 2.917], [-4.783, 2.761, 2.917], [0.0, 0.0, 2.917], [-1.594, 2.761, 2.917], [-3.188, 5.522, 2.917], [-4.788, -2.823, 4.8], [-6.401, -0.021, 4.897], [-3.208, -0.02, 4.882], [-4.788, 2.76, 4.95], [0.056, 0.024, 4.807], [-1.62, 2.805, 4.918], [-3.179, 5.552, 4.891], [-6.397, -3.681, 5.499], [-1.626, 4.663, 5.69], [-4.816, -0.981, 5.593], [-6.41, 1.796, 5.554], [-1.556, -0.877, 5.599], [-3.188, 1.815, 5.274], [-4.764, 4.659, 5.523], [-0.491, -0.132, 7.634], [-4.857, -2.343, 7.584], [-6.505, -3.662, 7.486], [-4.884, 4.737, 7.499], [-1.682, 4.679, 7.692], [-5.049, 2.916, 8.016], [-6.517, 1.811, 7.571], [-1.562, 2.86, 8.332], [-6.548, 0.077, 8.608], [-3.411, 2.133, 8.559], [-3.379, 5.31, 8.762], [-1.588, -0.994, 9.013], [-5.008, -1.129, 9.062], [-3.311, -0.349, 9.734], [-1.904, 7.465, 10.63], [-1.246, 3.101, 10.402], [-5.35, -2.497, 10.611], [-7.045, 0.394, 10.447], [-5.52, -4.58, 10.673], [-3.309, 2.484, 10.603], [-4.196, 5.4, 11.495], [-1.017, 1.481, 11.769], [-1.355, 4.662, 11.888], [-4.568, 1.773, 12.304], [-5.906, 3.489, 12.342], [-3.195, -0.024, 12.464], [-5.042, -1.936, 13.245], [-2.067, 7.382, 13.374], [-3.143, 2.981, 13.4], [-3.953, 5.498, 14.141], [-5.721, 0.9, 13.993], [-0.806, 1.885, 14.207], [-1.223, 4.722, 14.925], [-3.087, -0.042, 15.106], [-6.34, 3.534, 15.071], [-5.149, -1.828, 15.942], [-1.944, 7.346, 15.983], [-3.633, 2.778, 15.903], [-4.321, 5.387, 16.836], [-5.664, 0.902, 16.768], [-1.084, 1.904, 16.824], [-1.478, 4.671, 17.637], [-3.002, -0.033, 17.694], [-6.267, 3.638, 17.727], [-5.217, -1.695, 18.577], [-1.786, 7.292, 18.581], [-3.669, 2.73, 18.554]]}}], "notes_on_the_results": {"notes": ["in cell 1 the two interfaces together hold much more N than the semiconductor's formula gives, as the search could add and remove atoms; a real contact with less N to draw on could have another barrier", "in its cell the two crystals have mixed, so the interface isn't abrupt: the barrier there is that of the mixed layer found, and not of the contact's own crystal and face, and the interface energy includes the heat of that reaction, as far as this thin cell and short search let it go", "the search could add or remove atoms at the chemical potentials given, as if from a reservoir, and the interface energy includes what that gained; had the two crystals been their only source, with pure elements left over, the same cells would give 1.70 J/m², or less if those elements reacted in turn"]}, "run_times": ["structure search with the learned potential PET-MAD (158 atoms): 518 s on 16 vCPUs (Intel Xeon).", "r²SCAN relaxation in our DFT code (158 atoms): 365 s on 16 vCPUs (AMD EPYC).", "r²SCAN single point in our DFT code (158 atoms): 802 s on 16 vCPUs (AMD EPYC)."]}